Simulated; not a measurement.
{"formula": "CaPdO3", "space_group": "Pnma", "property": "spin–orbit splittings at the band edges", "method": {"name": "r²SCAN with spin–orbit coupling", "program": "dft", "known_error": "In our tests on 11 semiconductors with no atom heavier than tellurium, r²SCAN's split-off energies were typically 5% under the measured ones (in Carrier and Wei, arXiv:cond-mat/0403409), while its gaps are usually too narrow, and its spin splittings have had only one test against measurement (Sakano et al., arXiv:1205.3005)."}, "notes": ["The bands, and so the gap, were made self-consistent with spin–orbit coupling, with no atom moved.", "The crystal has an inversion, which with time reversal keeps every level twofold, so no band's spins are split.", "Coordinates of k are in the reciprocal axes of the conventional cell."], "caution": "The crystal's structure or ground state is in some doubt; see the notes after the results.", "values": {"r²SCAN_gap_without_the_coupling_eV": 0.56, "r²SCAN_gap_with_the_coupling_eV": 0.56, "valence_top_at": "zone-boundary point k = (0.5, 0, 0.5)", "conduction_bottom_at": "Γ", "valence_spin_splitting_meV": 0, "valence_spin_splitting_coefficient_α_eV_Å": 0, "conduction_spin_splitting_meV": 0, "conduction_spin_splitting_coefficient_α_eV_Å": 0}, "structure": {"cell": {"a": 5.606, "b": 7.647, "c": 5.333}, "sites": [["Ca", "4c", 0.0685, 0.25, 0.4796], ["Pd", "4a", 0, 0, 0], ["O", "4c", 0.4616, 0.25, 0.6095], ["O", "8d", 0.1975, 0.5547, 0.6907]], "relaxed_in": "r²SCAN", "starting_structure": "a calculated one from the Open Quantum Materials Database"}, "ground_state": {"method": "r²SCAN", "program": "dft", "energy_above_hull_meV_per_atom": 41, "magnetic_order": "none"}, "notes_on_the_results": {"notes": ["Without the coupling, the conduction edge at Γ has three levels within 279 meV. With it, the second pair of levels there lies 78 meV higher than the first, and the third 282 meV higher. The closest fit to one threefold level has a split-off energy of 10 meV. That doesn't count as a value, since unrelated levels can fit so small an energy by chance.", "Without the coupling, the valence edge isn't a threefold level that lies clear of the other bands, so it gets no split-off energy.", "The remaining notes are on the crystal's structure and ground state.", "The crystal lies 41 meV per atom above another structure of this formula, one built by analogy with a form of CaRhO₃, in space group P2_1/m.", "In our tests on compounds of Rh, Ir, Pd, Pt or Au with oxygen or a halogen, so narrow a gap in r²SCAN was typically 45 to 65% narrower than HSE06's, which may itself be too wide."]}, "run_times": {"this_property": ["r²SCAN+SOC single point with band energies (20 atoms, 72 k-points, with a search for the band edges over many further k-points): 17 s on 16 vCPUs (AMD EPYC)."]}}